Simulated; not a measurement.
{"property": "how strain changes a hop's barrier", "host": "rutile GeO2", "formula": "GeO2", "defect": "an interstitial He", "symbol": "He_i", "method": "Plane-wave PAW DFT, in a supercell of 144 sites with one k-point away from Γ, Gaussian smearing of 0.01 eV and no symmetry, at 0 K and without vibrations, dispersion or spin–orbit coupling. The starts are the lowest form and the highest saddle of the lowest path for long-range travel that a search with elastic bands had found in r²SCAN, without strain and with an older build. r²SCAN relaxed the atoms to 0.005 eV/Å without strain, and to 0.01 at each strain of the series. The saddle, to twice those forces, came from a minimum-mode search that tested its curvature and order once but not its ends, and was mostly followed by relaxations across that mode and our own Newton steps along it. HSE06 and PBEsol each moved the atoms again, without strain. Each method has its own lattice and elastic constants, and its cutoff's middle is 570 eV in r²SCAN, 510 eV in HSE06 and 510 eV in PBEsol. Each relaxed cell was searched for lower electronic states. A strained one starts from the unstrained structure and magnetic order, so another form may come lower under strain. Dipoles come from the stress less the perfect supercell's, averaged over the defect's own symmetry.", "known_error": "This kind missed its check against measurements. The main methods missed five measured migration volumes, all small, by 93% of their mean size on average. Only one was in a host with a gap, germanium, where r²SCAN has the right sign but over twice the size. No saddle's anisotropy was checked. A migration volume can depend on the supercell's size, mostly in oxides and Ge. In r²SCAN a larger supercell changed 13 of 77 migration volumes by over 10% and 0.5 Å³, with a median of 19% among those. Ten of them were among the 32 in oxides, and two among the five in Ge.", "definitions": "Strain and stress are positive in tension. The conventional cell's a lies along x and its b in the plane of x and y, and tensors are listed as xx, yy, zz, yz, xz and xy. The elastic dipole is minus the formation energy's slope in the strain, with the atoms' chemical potentials fixed. The relaxation volume is that energy's slope in the pressure, where 1 Å³ is 6.24 meV/GPa. It's the crystal's change of volume at a fixed number of sites. An atom's listed neighbours are only its nearest, and may leave out bonds that are over about a tenth longer. The barrier is the saddle's energy over the lowest form's, which needn't lie beside it, and leaves out the defect's formation. The migration dipole is the saddle's less the mean over the lowest form's orientations, and a positive migration volume means that pressure raises the barrier. Under biaxial strain the crystal is a film on the named plane with a free face, and under uniaxial stress a bar along the named direction with free sides, both by linear elasticity. Slopes are for the printed orientation under each equivalent plane or direction. The series takes at each sign the one that lowers the energy most, as if the defect could turn, and does so for the form and the saddle separately, so it gives the easiest copy of this hop, which needn't be enough for long-range travel. The barrier's slopes hold only while a strain splits the lowest form's orientations by less than kT.", "notes": ["This charge needn't be the stable one at a given Fermi level.", "Without strain, one such path runs only along one line, or any equivalent one, and the search found none as low that spreads further."], "host_crystal": {"space_group": "P4_2/mnm", "a_b_c_Å": {"r²SCAN": [4.412, 4.412, 2.87], "HSE06": [4.408, 4.408, 2.861], "PBEsol": [4.428, 4.428, 2.884]}, "volume_per_atom_Å3": {"r²SCAN": 9.31, "HSE06": 9.27, "PBEsol": 9.42}, "bulk_modulus_GPa": {"r²SCAN": 241, "HSE06": 244, "PBEsol": 220}, "elastic_constants_in_r²SCAN_GPa": {"C11": 324, "C12": 181, "C13": 177, "C33": 581, "C44": 157, "C66": 259}, "band_gap_eV": {"r²SCAN": 2.5, "HSE06": 3.85, "PBEsol": 1.58}, "gap_under_pressure_meV_per_GPa": {"r²SCAN": 51.4, "HSE06": 52.8, "PBEsol": 51.4}}, "lowest_form": {"charge": 0, "net_spin_μB": 0, "structure_in_r²SCAN": {"point_group_within_0.1_Å": "2/m", "in_words": "One He lies between the sites, with 2 O at 1.88 Å and 4 O at 2.13 Å.", "nearest_atoms_Å": ["He 0.00 0.00 0.00", "O -1.56 1.04 0.00", "O 1.56 -1.04 0.00", "O 0.84 1.34 1.42", "O -0.84 -1.34 1.42", "O -0.84 -1.34 -1.42", "O 0.84 1.34 -1.42"]}, "Bader_charges_and_volumes_in_r²SCAN": "He -0.05 e and 3.9 Å³; the perfect host's Ge +2.61 e and 5.9 Å³; the perfect host's O -1.31 e and 11.0 Å³", "elastic_dipole_eV": {"r²SCAN": [9.7, 3.5, 2.1, 0.0, 0.0, -3.0], "HSE06": [9.6, 3.7, 2.1, 0.0, 0.0, -2.9], "PBEsol": [8.9, 3.1, 2.0, 0.0, 0.0, -2.7]}, "relaxation_volume_Å3": {"r²SCAN": 3.9, "HSE06": 3.9, "PBEsol": 3.9}}, "saddle": {"charge": 0, "net_spin_μB": 0, "structure_in_r²SCAN": {"point_group_within_0.1_Å": "-4", "in_words": "One He lies between the sites, with 4 O at 1.92 Å.", "nearest_atoms_Å": ["He 0.00 0.00 0.00", "O 1.49 -0.97 -0.72", "O -0.97 -1.49 0.73", "O 0.97 1.49 0.73", "O -1.49 0.97 -0.72"]}, "Bader_charges_and_volumes_in_r²SCAN": "He -0.05 e and 4.1 Å³", "elastic_dipole_eV": {"r²SCAN": [7.6, 7.6, 1.9, 0.0, 0.0, 0.0], "HSE06": [7.6, 7.6, 1.9, 0.0, 0.0, 0.0], "PBEsol": [6.9, 6.9, 1.8, 0.0, 0.0, 0.0]}, "relaxation_volume_Å3": {"r²SCAN": 4.4, "HSE06": 4.4, "PBEsol": 4.5}}, "hop": {"largest_moves_between_its_ends": "He by (0.0, 0.0, -1.4) Å", "barrier_eV": {"r²SCAN": 0.16, "HSE06": 0.15, "PBEsol": 0.15}, "migration_dipole_eV": {"r²SCAN": [0.9, 0.9, -0.2, 0.0, 0.0, 0.0], "HSE06": [0.9, 0.9, -0.1, 0.0, 0.0, 0.0], "PBEsol": [0.9, 0.9, -0.1, 0.0, 0.0, 0.0]}, "migration_volume_Å3": {"r²SCAN": 0.5, "HSE06": 0.5, "PBEsol": 0.5}, "slopes_of_the_barrier": {"meV_per_%_of_biaxial_strain": {"(0 0 1)": {"r²SCAN": -20, "HSE06": -19, "PBEsol": -19}}, "meV_per_%_of_strain_under_uniaxial_stress": {"[1 0 0], [0 1 0]": {"r²SCAN": -5, "HSE06": -5, "PBEsol": -5}}}, "classical_rates_with_an_assumed_prefactor_of_1e13_per_s": {"at_400_°C": "A method's barrier is under 3 kT, so such a rate doesn't apply."}}, "agreement_of_the_methods": "Each of the defect's volumes and slopes has 3 methods. Of the 4 that aren't close to zero, they agree on every sign, and their range is a median 3% of the largest size.", "series_in_r²SCAN": {"hydrostatic_pressure": {"volume_change_%": [-1.5, 0.0, 1.5], "pressure_GPa": [3.79, 0.0, -3.44], "lowest_form": {"change_in_formation_energy_meV": [89, 0, -88], "mean_distance_from_He_to_its_2_nearest_O_Å": [1.867, 1.875, 1.883]}, "saddle": {"change_in_formation_energy_meV": [101, 0, -100], "mean_distance_from_He_to_its_4_nearest_O_Å": [1.912, 1.921, 1.931]}, "barrier_eV": [0.173, 0.161, 0.15]}, "biaxial_strain_on_(0 0 1)": {"strain_%": [-2.0, -1.0, 0.0, 1.0, 2.0], "stress_GPa": [-8.91, -4.21, 0.0, 3.72, 6.98], "volume_change_per_unit_strain": 1.39, "lowest_form": {"change_in_formation_energy_meV": [239, 120, 0, -120, -240], "mean_distance_from_He_to_its_2_nearest_O_Å": [1.854, 1.865, 1.875, 1.887, 1.899]}, "saddle": {"change_in_formation_energy_meV": [283, 140, 0, -139, -277], "mean_distance_from_He_to_its_4_nearest_O_Å": [1.898, 1.909, 1.921, 1.933, 1.947]}, "barrier_eV": [0.205, 0.182, 0.161, 0.142, 0.124]}, "uniaxial_stress_along_[1 0 0]_unless_another_is_named": {"strain_%": [-1.0, 0.0, 1.0], "stress_GPa": [-2.09, 0.0, 2.06], "volume_change_per_unit_strain": 0.37, "lowest_form": {"direction": ["[0 1 0]", null, "[1 0 0]"], "change_in_formation_energy_meV": [-10, 0, -71], "mean_distance_from_He_to_its_2_nearest_O_Å": [1.879, 1.875, 1.884]}, "saddle": {"change_in_formation_energy_meV": [45, 0, -30], "mean_distance_from_He_to_its_4_nearest_O_Å": [1.918, 1.921, 1.925]}, "barrier_eV": [0.216, 0.161, 0.203]}}, "run_times": ["r²SCAN relaxation and search for lower states of the perfect supercell, in the DFT code (144 atoms): 155 s on 8 vCPUs (Intel Xeon).", "r²SCAN relaxation and search for lower states, in the DFT code (145 atoms): 127 s on 8 vCPUs (AMD EPYC 9755).", "r²SCAN relaxations and searches for lower states under strain of the perfect supercell, in the DFT code, 4 runs (144 atoms): 183 to 333 s each on 8 vCPUs (AMD EPYC).", "r²SCAN relaxations and searches for lower states under strain, in the DFT code (145 atoms): 1,011 s on 8 vCPUs (AMD EPYC 9755).", "r²SCAN saddle search and search for lower states, in the DFT code (145 atoms): 606 s on 8 vCPUs (AMD EPYC 9755).", "r²SCAN saddle searches and searches for lower states under strain, in the DFT code (145 atoms): 961 s on 8 vCPUs (AMD EPYC 9755).", "HSE06 relaxation and search for lower states of the perfect supercell, in the DFT code (144 atoms): 21 s on one H200.", "HSE06 relaxation and search for lower states, in the DFT code (145 atoms): 30 s on one H100.", "HSE06 saddle search and search for lower states, in the DFT code (145 atoms): 25 s on one H100.", "PBEsol relaxation and search for lower states of the perfect supercell, in the DFT code (144 atoms): 51 s on 8 vCPUs (AMD EPYC).", "PBEsol relaxation and search for lower states, in the DFT code (145 atoms): 91 s on 8 vCPUs (AMD EPYC 9755).", "PBEsol saddle search and search for lower states, in the DFT code (145 atoms): 76 s on 8 vCPUs (AMD EPYC 9755)."]}